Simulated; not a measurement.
{"formula": "Hf2N2Se", "space_group": "P6_3/mmc", "property": "point defect", "of": {"defect": "N on Se's site"}, "method": {"name": "r²SCAN supercell at one k-point, searched from several starting structures in PBEsol, corrected for its size, and set against HSE06's band edges", "program": "VASP 6.6.1, with our DFT code for the band edges and the permittivity, and pydefect 0.10.1 for the correction"}, "notes": ["Charges from +1 to −1 were calculated, in a supercell of 70 atoms whose images lie 9.6 Å apart. There, at one mean-value k-point, away from Γ, VASP relaxed nine defect structures with PBEsol, and then, with r²SCAN, the best at each charge that the defect held. A relaxation stops, often at its first step in the second functional, once it is predicted to gain under 4 meV more in the first or 8 meV in the second, and that gain is counted. One that runs out of steps may have up to 50 meV left. The size correction (after Kumagai and Oba) uses a static permittivity of 18 to 28 by axis.", "N₂ is taken as no richer than at 1000 K and 1 bar, and all else is at 0 K.", "Only the nearest neighbours are listed, so longer bonds may be left out."], "caution": "Some of these results are doubtful; see the notes after them.", "structure": {"cell": {"a": 3.616, "c": 13.185}, "sites": [["Hf", "4f", "1/3", "2/3", 0.0981], ["N", "4f", "1/3", "2/3", 0.5659], ["Se", "2b", 0, 0, 0.25]], "relaxed_in": "r²SCAN", "starting_structure": "a calculated one from the Open Quantum Materials Database"}, "values": {"host_band_gap_eV": 1.47, "stable_charges": [0, -1], "transition_levels": [{"charges": "0/-1", "above_valence_band_eV": 0.01, "below_conduction_band_eV": 1.46, "kind": "shallow acceptor"}], "formation_energy_with_fermi_level_at_valence_band_top_eV": {"0": 3.02, "-1": 3.03}, "formation_energy_with_fermi_level_in_mid_gap_eV": 2.29, "growth_for_these_energies": {"favours_the_defect": "most", "chemical_potentials_from_elements_at_0_K_eV": {"N": -1.03, "Se": -1.42}, "in_equilibrium_with": ["N₂ gas at 1000 K and 1 bar", "solid Hf₃N₄ from the Materials Project"]}, "opposite_growth": {"chemical_potentials_from_elements_at_0_K_eV": {"N": -2.78, "Se": -1.8}, "in_equilibrium_with": ["solid HfSe₂ from the Materials Project", "solid HfN from OQMD"], "adds_to_formation_energy_eV": 1.37}}, "ground_state": {"method": "r²SCAN", "program": "our DFT code", "energy_above_hull_meV_per_atom": 0, "magnetic_order": "none"}, "notes_on_the_results": {"notes": ["Aligned by the mean electrostatic potential, HSE06's valence-band top lies 0.32 eV below r²SCAN's, and its conduction-band bottom 0.20 eV above r²SCAN's, whose gap is 0.95 eV with the supercell's settings. These values leave out spin–orbit coupling, which narrows the ground state's gap by 0.04 eV. Unless it is said below, a deep level stays put while those edges move, so its depth changes by that edge's shift.", "The level (0/−1) is shallow: no deeper state of its hole was found by a search that began in PBEsol, and a hydrogen-like model with a calculated band mass of 0.44 free-electron masses binds it by roughly 0.014 eV.", "At a charge of −1, it has 3 Hf at 2.11 Å and 3 N at 2.71 Å, where Se had 6 Hf at 2.89 Å and 6 N at 3.20 Å (of which 3 Hf are now 3.68 Å away and 3 N are now 3.90 Å away), and lies 0.9 Å off the site.", "With the Fermi level at the valence-band top, the formation energy is 4.57 eV at a charge of +1. By these runs that charge is never stable, and in a larger cell the defect may not keep it.", "The remaining notes are on the crystal's structure and ground state.", "An estimate puts this formula's other structure higher. It rests on a stored DFT result in VASP's r²SCAN+rVV10, shifted by a fit to the scale of our DFT code's r²SCAN. Only the shift depends on a structure that a learned potential relaxed.", "At its size, the gap in r²SCAN is typically 20 to 40% too narrow, by our tests, and can be under half the real one."], "on_the_method": {"known_error": "This sort of defect wasn't checked systematically, but donors' levels deeper than 0.1 eV were 0.4 eV from measured ones on average, and anion vacancies' 0.6 eV; formation energies were 0.5 eV off for Schottky and Frenkel pairs, nearly all in halides, and a like calculation of neutral oxygen vacancies was 0.8 eV off."}}, "run_times": {"this_property": ["Our DFT code, r²SCAN single point (10 atoms, 98 k-points): 5 s on 4 vCPUs (AMD EPYC).", "Our DFT code, HSE06 single point with band energies (10 atoms, 128 k-points, bands at 1 k-point): 47 s on 16 vCPUs (AMD EPYC).", "Our DFT code, r²SCAN single point with band energies (10 atoms, 192 k-points, bands at 4 k-points): 5 s on 4 vCPUs (AMD EPYC).", "Our DFT code, r²SCAN DFPT Γ-point phonons, permittivity and Born charges with their ground state (10 atoms, 128 k-points, further k-points of its own for the field's response): 25 s on 16 vCPUs (AMD EPYC).", "pydefect, finite-size charge corrections, 11 runs: 2 to 4 s each on 4 vCPUs, summing to 32 s.", "Its runs, timed or not, include those on the perfect crystal, and any on an element, but not those behind its hull of competing phases."]}}